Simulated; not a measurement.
{"formula": "Ag2CrO2", "space_group": "P-3m1", "property": "surface energy and work function", "of": {"face": "(1 0 -1 0)", "termination": "AgO, with Cr at 0.85 Å beneath it as cut"}, "method": {"name": "r²SCAN on a slab", "program": "dft", "known_error": "In our r²SCAN tests on four faces of Fe and Ni, work functions were 0.25 to 1.0 eV too low, and Fe's mean surface energy matched measurement; other magnets' are untested."}, "notes": ["The slab was started in the crystal's magnetic order, and no other was tried at the face.", "The surface stress is rough: in our test on one face of a metal, it went from 0.8 to 1.9 N/m with the mesh and the thickness.", "The moments are sizes, for each element's outermost atoms, however deep those lie. Each is within a sphere whose radius is about 0.4 of its atom's shortest bond, so a change in that bond at the face changes the value by that alone.", "The cut breaks 23.5 Ag–Ag (2.83 to 2.94 Å), 7.8 Cr–Cr (2.94 Å) and 7.8 Cr–O (1.97 Å) bonds per nm², for the two new faces together.", "The slab's atoms weren't shaken in DFT, so any distortion that orders the orbitals at the face may have been missed. In our tests with a U on six faces whose ions have a choice of orbitals, shaking lowered two surface energies, by 12 and 23%.", "The slab is bare and stoichiometric. A learned potential (PET-OMat) chose its cut and starting positions, from which r²SCAN relaxed it. A reconstruction may have been missed, and no other thickness was tried.", "The remaining notes are on the crystal's structure and ground state.", "Without a U, r²SCAN can turn an insulating oxide or halide with moments into a metal.", "r²SCAN can give a metal moments that are too large, or that the real one lacks, and can choose the wrong order."], "caution": "Some of these results are doubtful; see the notes after them.", "values": {"surface_energy_J_per_m2": 1.18, "work_function_eV": 4.55, "tensile_surface_stress_averaged_over_directions_N_per_m": 0.7, "outer_atoms_move_out_from_slab_middle_A": {"Ag": -0.25, "O": -0.01}, "moment_within_spheres_of_topmost_atoms_μB": {"Cr": 2.17}, "their_moment_within_spheres_in_the_crystal_μB": {"Cr": 2.3}}, "structure": {"cell": {"a": 2.942, "c": 8.687}, "sites": [["Ag", "2d", "1/3", "2/3", 0.3699], ["Cr", "1a", 0, 0, 0], ["O", "2d", "1/3", "2/3", 0.1143]], "relaxed_in": "r²SCAN", "starting_structure": "a calculated one from the Materials Cloud three-dimensional crystals database, as copied in the data set Massive Atomic Diversity", "slab": {"atoms": 20, "thickness_A": 10.2, "surface_cell": {"a": 2.94, "b": 8.69, "gamma": 90.0}}}, "ground_state": {"method": "r²SCAN", "program": "dft", "energy_above_hull_meV_per_atom": 8, "magnetic_order": "ferromagnetic"}, "notes_on_the_results": {"notes": ["In r²SCAN+U (U = 1 eV on Cr) the crystal is a metal. Here it's relaxed and cut without the U, which our slabs keep only for closed shells, or for magnets with a clear gap. The slab's d or f electrons may still have settled in other orbitals than the crystal's, which isn't checked directly."]}, "run_times": {"this_property": ["The learned potential PET-OMat, first guess at the structure, which DFT may not use (5 atoms): 7 s on 4 vCPUs (AMD EPYC).", "The learned potential PET-OMat, screening and relaxations of candidate slabs, 3 runs (at most 96 atoms): from 22 s (1 face) to 2.9 min (14 faces) on 16 vCPUs, summing to 3.8 min.", "r²SCAN relaxation in a fixed cell, 3 runs (spin-polarised, cell with vacuum): from 13 s (10 atoms, 169 k-points, 4 steps) to 66 s (25 atoms, 52 k-points, 5 steps) on 16 vCPUs (AMD EPYC), summing to 1.9 min.", "r²SCAN single point, 6 runs (spin-polarised): from 13 s (10 atoms, 361 k-points, cell with vacuum) to 2.1 min (5 atoms, 3,458 k-points) on 16 vCPUs, summing to 4.8 min.", "Together these used 2.8 vCPU-hours.", "These runs were for 3 cuts of its faces together."]}}